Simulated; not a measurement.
{"formula": "Cr2Fe3Al3", "space_group": "Immm", "property": "altermagnetism and spin splitting", "method": {"name": "r²SCAN", "program": "dft", "known_error": "Its classing of a given order agreed with a second analysis for all 137 antiferromagnets in our tests, so it is as sure as the calculated order and structure."}, "notes": ["The remaining notes are on the crystal's structure and ground state.", "r²SCAN puts the magnetic metals Cr, Fe and Co too low in energy beside many of their compounds, so one that has been made can seem unstable, most of all where that element is among its competing phases.", "r²SCAN can give a metal moments that are too large, or that the real one lacks, and can choose the wrong order."], "structure": {"cell": {"a": 2.882, "b": 4.065, "c": 16.775}, "sites": [["Cr", "4i", 0, 0, 0.2544], ["Fe", "2a", 0, 0, 0], ["Fe", "4j", 0.5, 0, 0.373], ["Al", "2c", 0.5, 0.5, 0], ["Al", "4j", 0.5, 0, 0.1217]], "relaxed_in": "r²SCAN", "starting_structure": "a calculated one from the Alexandria database"}, "values": {"is_altermagnet": false, "largest_spin_moment_within_a_sphere_μB": 2.24}, "ground_state": {"method": "r²SCAN", "program": "dft", "energy_above_hull_meV_per_atom": 144, "magnetic_order": "antiferromagnetic"}, "notes_on_the_results": {"notes": ["In the calculated order, spins are opposed in all of the Cr–Fe2 pairs at 2.46 Å and in all of the Cr–Cr pairs at 2.50 Å. An element's sites are numbered as they come in the structure. The real crystal's pattern can be another.", "It isn't an altermagnet, since a translation takes one spin's atoms to the other's, which makes the two spins' bands the same at every k-point. None of the orders that were searched is one."]}}